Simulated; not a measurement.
{"material": "amorphous B₆₆Si₂₈O₆ at 2.515 g/cm³", "family": "covalent amorphous films", "design": {"base": "B", "second": "Si", "second_percent": 28, "third": "O", "third_percent": 6, "fourth": null, "fourth_percent": 0, "packing": 104}, "nominal_atomic_percent": {"B": 66.0, "O": 6.0, "Si": 28.0}, "method": "One cell of this glass, which learned potentials quenched from the melt and DFT then relaxed. One cell's values scatter about the glass's. Springs hindered gas molecules from forming while it was hot, and where there is Si they also hinder any O from bonding to C or H. The density is an input. So fast a quench leaves far more dangling bonds than a real film has, and the composition may really crystallise or unmix. VASP then calculated the cells in r²SCAN+rVV10 at one k-point, without spin. A cell counts as relaxed if no force is over 0.15 eV/Å. A learned potential proposes how the ions follow a strain or a field, and directions in which it slides are pinned. That can leave one cell's modulus a fifth too high. The moduli are Voigt's averages, an upper bound. Neighbours are counted within 0.4 Å of the sum of their covalent radii but not across four-membered rings, and their means are over the atoms other than hydrogen. The mean bond length averages each kind of bond's median, and leaves out bonds to hydrogen. The formation energy is from the elements' crystals and molecules, whose runs had their own cutoff and k-meshes, with no correction. The electrons' responses are plain r²SCAN's. The spectrum is of independent electrons on a finer mesh, with the empty bands raised by HSE06's shift. The index is at 633 nm, from ε∞ in a finite field, with that spectrum's dispersion. A defect's absorption can pull a cell's index below √ε∞.", "check_against_measurements": {"summary": "Against measurements on deposited films, at their measured densities, this method's mean error, and its root-mean-square error in a change, were: Young's modulus 15% high and 31% (9 cases, and 4 with no value); index 31% high and 76% (10 cases, and 7 with no value); dielectric constant κ 4% low and 23% (13 cases, and 1 with no value). Over amorphous materials of all sorts, they were 1% high and 2% for 50 bond lengths, and 1% high and 13% for 53 coordination numbers. The index did no better than predicting no change. No formation energy or thermal conductivity was compared.", "properties": {"Young's modulus": {"bar": "missed, with an error in a change of 31%, against a bar of 22% and 143% for predicting no change", "least_change_taken_as_resolved": "37%"}, "dielectric constant κ": {"bar": "missed, with an error in a change of 23%, against a bar of 15% and 40% for predicting no change", "least_change_taken_as_resolved": "27%"}, "mean bond length": {"bar": "missed, with an error in a change of 2.7% among films, against a bar of 2% and 22% for predicting no change", "least_change_taken_as_resolved": "4%"}, "mean coordination number": {"bar": "missed, with an error in a change of 13% (15% among films), against a bar of 10% and 69% for predicting no change", "least_change_taken_as_resolved": "17%"}}, "failed": {"refractive index": "an error in a change of 76%, against a bar of 3.5% and 18% for predicting no change"}}, "atoms_in_the_cell": {"B": 66, "O": 6, "Si": 28}, "density_g_per_cm3": 2.515, "mean_coordination": 5.04, "mean_bond_length_angstrom": 1.904, "formation_energy_ev_per_atom": 0.075, "pressure_gpa": 0.095, "hse06_gap_between_levels_at_gamma_ev": 0.42, "failures": ["It gave no elastic constants. The learned potential, which proposes the ions' moves, kept sliding into other minima.", "It gave no response to a field. Its ε∞ was very uneven or far too large, as a level in the gap can make it, and is left out."], "structure_from_the_learned_potential": {"cubic_cell_side_angstrom": 10.176, "positions_angstrom": {"B": [[8.416, 8.907, 4.682], [4.906, 6.707, 3.742], [2.325, 0.397, 3.972], [3.405, 8.668, 6.177], [3.279, 0.295, 2.482], [5.584, 8.302, 3.987], [0.749, 1.108, 3.61], [8.053, 1.317, 3.012], [8.816, 4.63, 6.34], [9.325, 6.934, 9.744], [9.58, 2.565, 8.309], [8.238, 9.768, 3.143], [8.475, 7.22, 4.181], [1.126, 9.288, 4.144], [0.468, 9.487, 10.086], [2.273, 1.702, 2.898], [0.299, 4.803, 5.721], [0.095, 0.725, 0.74], [7.567, 8.616, 1.871], [0.198, 1.812, 5.182], [3.778, 8.305, 4.471], [8.896, 4.188, 8.046], [1.026, 8.13, 5.776], [7.936, 7.029, 2.512], [1.776, 7.266, 8.791], [10.065, 9.383, 8.464], [0.195, 6.619, 8.344], [0.073, 8.008, 0.691], [3.165, 6.269, 4.125], [10.172, 5.223, 7.438], [9.562, 0.704, 2.454], [6.007, 5.269, 4.284], [0.556, 3.885, 8.404], [9.439, 2.112, 3.735], [2.155, 5.249, 3.014], [1.303, 5.452, 1.253], [1.621, 9.094, 8.738], [8.273, 3.047, 6.864], [4.555, 5.502, 5.028], [7.256, 8.319, 3.537], [2.685, 1.639, 7.697], [2.602, 8.976, 3.323], [1.469, 4.342, 6.958], [1.696, 8.23, 0.075], [9.956, 9.257, 3.072], [10.02, 8.133, 4.545], [3.493, 10.142, 5.12], [0.421, 5.445, 2.708], [2.915, 10.111, 8.346], [0.894, 6.655, 0.011], [9.606, 2.096, 10.048], [2.54, 7.297, 5.547], [9.479, 3.327, 5.287], [7.925, 9.759, 0.501], [6.089, 9.452, 7.816], [1.325, 2.64, 7.416], [3.381, 0.286, 6.761], [9.17, 7.912, 8.256], [8.624, 1.144, 1.024], [9.052, 8.729, 9.818], [9.733, 6.941, 2.905], [4.949, 0.252, 2.658], [1.171, 3.241, 5.637], [0.666, 8.12, 7.519], [5.065, 9.858, 4.335], [4.289, 9.208, 7.551]], "O": [[8.067, 9.347, 5.946], [6.848, 6.954, 6.528], [10.14, 0.684, 5.948], [10.171, 8.114, 2.126], [4.46, 5.486, 6.417], [2.982, 6.378, 8.429]], "Si": [[9.244, 4.02, 3.063], [0.978, 6.293, 4.534], [5.906, 6.232, 9.838], [1.752, 1.812, 1.0], [4.73, 6.877, 1.722], [7.128, 5.167, 2.675], [3.97, 5.071, 9.239], [5.479, 0.371, 6.214], [5.142, 8.415, 9.219], [7.544, 8.301, 7.151], [5.812, 9.367, 1.177], [3.415, 1.301, 9.687], [6.116, 1.809, 3.018], [5.507, 2.299, 9.874], [5.513, 3.661, 1.598], [0.827, 3.821, 0.216], [3.093, 8.568, 1.432], [3.415, 4.949, 1.32], [8.527, 3.433, 0.917], [6.632, 0.352, 9.375], [7.548, 5.901, 5.437], [2.599, 3.364, 4.015], [4.261, 3.04, 8.001], [2.876, 5.806, 6.796], [8.122, 5.291, 9.632], [9.867, 0.851, 7.505], [6.177, 2.609, 6.54], [5.103, 3.372, 4.552]]}}, "structure_relaxed_by_dft": {"cubic_cell_side_angstrom": 10.176, "positions_angstrom": {"B": [[8.43, 8.912, 4.68], [4.933, 6.627, 3.723], [2.173, 0.377, 3.988], [3.568, 8.757, 5.982], [3.418, 0.29, 2.85], [5.579, 8.26, 3.945], [0.704, 1.159, 3.538], [8.088, 1.3, 3.025], [8.802, 4.676, 6.357], [9.329, 6.971, 9.712], [9.499, 2.582, 8.302], [8.25, 9.747, 3.167], [8.436, 7.2, 4.202], [1.173, 9.132, 4.158], [0.487, 9.512, 10.075], [2.324, 1.719, 2.917], [0.292, 4.824, 5.731], [0.072, 0.766, 0.747], [7.641, 8.564, 1.887], [0.202, 1.836, 5.195], [3.792, 7.931, 4.304], [8.869, 4.204, 8.05], [1.059, 8.112, 5.759], [7.946, 7.006, 2.527], [1.79, 7.289, 8.761], [10.092, 9.41, 8.464], [0.206, 6.648, 8.318], [0.068, 8.018, 0.669], [3.207, 6.233, 4.124], [10.164, 5.248, 7.43], [9.58, 0.673, 2.458], [6.015, 5.255, 4.349], [0.521, 3.897, 8.4], [9.438, 2.09, 3.723], [2.148, 5.262, 3.042], [1.286, 5.484, 1.249], [1.656, 9.113, 8.716], [8.303, 3.049, 6.812], [4.496, 5.414, 5.031], [7.235, 8.319, 3.558], [2.681, 1.712, 7.78], [2.635, 8.92, 3.255], [1.453, 4.379, 6.969], [1.706, 8.239, 0.046], [9.976, 9.229, 3.067], [9.998, 8.12, 4.541], [3.314, 0.234, 5.225], [0.418, 5.451, 2.736], [2.967, 10.133, 8.376], [0.892, 6.668, 10.149], [9.475, 2.072, 10.027], [2.588, 7.299, 5.535], [9.47, 3.364, 5.333], [7.876, 9.716, 0.543], [6.126, 9.534, 7.801], [1.317, 2.678, 7.433], [3.376, 0.385, 6.82], [9.196, 7.947, 8.22], [8.593, 1.095, 1.075], [9.061, 8.746, 9.798], [9.741, 6.946, 2.934], [5.021, 0.259, 2.617], [1.174, 3.264, 5.646], [0.717, 8.147, 7.491], [4.566, 9.579, 4.347], [4.327, 9.254, 7.453]], "O": [[8.021, 9.378, 5.928], [6.827, 6.986, 6.576], [0.042, 0.693, 5.966], [0.023, 8.111, 2.109], [4.452, 5.424, 6.438], [3.009, 6.406, 8.424]], "Si": [[9.252, 4.027, 3.088], [0.924, 6.315, 4.566], [5.908, 6.275, 9.705], [1.767, 1.865, 1.037], [4.971, 6.866, 1.674], [7.136, 5.134, 2.736], [3.966, 5.097, 9.252], [5.431, 0.359, 6.14], [5.128, 8.468, 9.13], [7.562, 8.332, 7.152], [5.789, 9.256, 1.194], [3.415, 1.345, 9.731], [6.191, 1.802, 2.978], [5.531, 2.317, 9.922], [5.52, 3.698, 1.636], [0.809, 3.83, 0.208], [3.023, 8.21, 1.492], [3.389, 4.996, 1.373], [8.608, 3.543, 0.885], [6.647, 0.353, 9.39], [7.523, 5.934, 5.49], [2.577, 3.395, 4.009], [4.258, 3.033, 8.001], [2.874, 5.822, 6.79], [8.099, 5.349, 9.616], [9.823, 0.864, 7.508], [6.228, 2.576, 6.463], [5.111, 3.376, 4.516]]}}, "run_times": ["melt and quenches on learned NEPs in LAMMPS, and an anneal on PET-MAD-S 1.6, 6 runs (100 atoms): 10,246 to 10,727 s each on 4 vCPUs (AMD EPYC).", "r²SCAN+rVV10 relaxation in VASP, 6 runs (100 atoms): 553 to 1,417 s each on 16 vCPUs (AMD EPYC, Intel Xeon).", "r²SCAN response to a field in VASP, 2 runs (100 atoms): 1,108 to 1,436 s each on 16 vCPUs (AMD EPYC).", "r²SCAN+rVV10 force constants in VASP, with no result: 308 s on 16 vCPUs (Intel Xeon).", "r²SCAN+rVV10 elastic constants in VASP, with no result: 436 s on 16 vCPUs (AMD EPYC).", "HSE06 levels in VASP, 4 runs (100 atoms): 68 to 103 s each on 16 vCPUs (AMD EPYC, Intel Xeon).", "r²SCAN optical spectrum in VASP, 4 runs (100 atoms): 240 to 465 s each on 16 vCPUs (AMD EPYC, Intel Xeon).", "r²SCAN response to a field in VASP, with no result, 2 runs: 2,424 to 3,816 s each on 16 vCPUs (AMD EPYC, Intel Xeon).", "r²SCAN+rVV10 elastic constants in VASP, 5 runs (100 atoms): 941 to 1,519 s each on 16 vCPUs (AMD EPYC).", "r²SCAN+rVV10 force constants in VASP (100 atoms): 391 s on 16 vCPUs (Intel Xeon)."]}